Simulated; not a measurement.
{"formula": "Au5In", "space_group": "C2/m", "property": "Bader charges", "method": {"name": "r²SCAN, with Bader's analysis of the density", "program": "our DFT code", "known_error": "In our tests on over 100 crystals, our DFT code's and VASP's mean charges of an element differed by 0.01 e in the median, and by about 0.3 e at most, in perchlorates, where our DFT code's match a calculation with all the electrons."}, "notes": ["Sites are numbered by element in the order of the structure's list, and are given only where an element's atoms differ by 0.05 e or more.", "A Bader charge is not an oxidation state: in a salt it's usually smaller, and in an alloy it also counts how the atoms share the space.", "Our own script averages the atoms' charges, and gives any maximum of the density on a bond between two like atoms of a non-metal or metalloid to those atoms.", "Electrons between the atoms, as in an electride, count as an atom's unless the density has a maximum there.", "The values leave out spin–orbit coupling."], "values": {"mean_charges_e": {"Au": -0.19, "In": 0.96}, "charges_of_unlike_sites_e": {"Au1": -0.16, "Au2": -0.22, "Au3": -0.18}, "mean_basin_volumes_Å3": {"Au": 18.7, "In": 15.1}}, "structure": {"cell": {"a": 9.423, "b": 4.133, "c": 5.91, "beta": 109.4}, "sites": [["Au", "2a", 0, 0, 0], ["Au", "4i", 0.3295, 0, 0.669], ["Au", "4i", 0.3379, 0, 0.1674], ["In", "2c", 0, 0, 0.5]], "relaxed_in": "r²SCAN", "starting_structure": "a calculated one from the Alexandria database"}, "ground_state": {"method": "r²SCAN", "program": "our DFT code", "energy_above_hull_meV_per_atom": 5, "magnetic_order": "none"}, "notes_on_the_results": {"notes": ["The remaining notes are on the crystal's structure and ground state.", "The crystal's relaxation began in space group Cm with 6 atoms in the primitive cell, and ended within 0.03 Å of the higher symmetry of space group C2/m."]}, "run_times": {"this_property": ["Our DFT code, r²SCAN single point with Bader charges (6 atoms, 972 k-points): 15 s on 16 vCPUs (Intel Xeon)."]}}